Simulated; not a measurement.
{"formula": "Ca4GeSe5", "space_group": "I4", "property": "lattice thermal conductivity", "of": {"temperature_K": 600}, "method": {"name": "the phonons' Boltzmann equation with three-phonon, four-phonon and isotope scattering, and wave-like tunnelling between branches, on forces from r²SCAN+rVV10", "program": "The DFT code, phono3py 4.13 and FourPhonon 1.3, with our own scripts for the force constants", "known_error": "In our tests near 300 K, some in PBEsol, crystals that were too anharmonic for this method or had imaginary modes came out at 0.3 to 4 times the measured value."}, "notes": ["The crystal is taken as perfectly ordered, and any mixing of its elements on one kind of site, as in a solid solution, would usually lower the conductivity, and greatly if their masses differ widely.", "An element's sites are numbered in the order in which the structure lists them.", "Wavevectors q are in the reciprocal axes of the conventional cell.", "The remaining notes are on the crystal's structure and ground state.", "The gap in r²SCAN+rVV10 is typically 20 to 30% too narrow, by our tests."], "caution": "Some of these results are doubtful; see the notes after them.", "structure": {"cell": {"a": 9.286, "c": 5.893}, "sites": [["Ca", "8c", 0.1008, 0.3004, 0], ["Ge", "2a", 0, 0, 0.4677], ["Se", "2a", 0, 0, 0.035], ["Se", "8c", 0.0987, 0.2963, 0.4988]], "relaxed_in": "r²SCAN+rVV10", "starting_structure": "a calculated one from the Alexandria database"}, "values": {"conductivity_W_per_m_K": null}, "ground_state": {"method": "r²SCAN+rVV10", "program": "dft", "energy_above_hull_meV_per_atom": 36, "magnetic_order": "none"}, "notes_on_the_results": {"notes": ["The conductivity isn't settled, since at 600 K the calculated widths of its phonons are on average 15.2% of their frequencies, counting none as over 100%, and we trust this perturbation theory only up to 8%. Without four-phonon scattering, whose calculated rates are unsure once they are so high, the mean width would be 7.2%. The fitted force constants give no imaginary phonon.", "The solution itself came to 1.29 W/(m K), as a mean over directions. That and the figures below may be far off, and count as no values. In our tests, crystals that were too anharmonic mostly came out at 0.4 to 0.9 times their measured conductivities, but CuI at 4 times. The force constants were fitted to the forces in 142 randomly displaced supercells, with Born charges found by perturbation theory with r²SCAN.", "By direction, the solution came to 1.28 W/(m K) in the plane of a and b, and 1.31 along c.", "The heat capacity is 1.61 MJ/(m³ K). In displacements as large as classical thermal motion's, the cubic forces are 28% of the harmonic ones. The strongest bonds set that figure, which says little of a loosely held atom. Over all the modes, most of which carry little heat, the phonons' widths are on average 15.2% of their frequencies, and would be 7.2% without four-phonon scattering. Four-phonon collisions make 27% of the scattering of those that carry the heat.", "Half of the heat is carried by phonons below 41 cm⁻¹, and nine tenths below 167, in a spectrum that reaches 257. Half is carried by free paths of over 9.7 nm, in modes that hold 0.73% of the heat capacity. Half is carried by phonons that are faster than 2.4 km/s, and half by those that live longer than 3.0 ps. These medians follow whichever modes still carry the heat, so more scattering can raise them.", "By frequency, in steps of 25 cm⁻¹ from zero, the shares of the heat are 25, 31, 3, 14, 11, 5, 2, 2 and 4%, with 3% above 225. By branch, counted from the lowest at each wavevector, the first 6 carry 34, 15, 10, 1, 2 and 5%, and the other 24 together 35%.", "These are the 8 modes with the largest shares of the heat on this mesh of 882 wavevectors, each with its number of equivalent wavevectors, its frequency, speed and lifetime, and their joint share: branch 1 at q = (1/7, 0, 0), ×4, 12 cm⁻¹, 2.4 km/s, 91 ps, 7.2%; branch 3 at q = (1/7, 0, 1/9), ×8, 38 cm⁻¹, 4.4 km/s, 7.0 ps, 3.8%; branch 1 at q = (0, 0, 1/9), ×2, 15 cm⁻¹, 2.4 km/s, 66 ps, 3.4%; branch 1 at q = (1/7, 1/7, 0), ×4, 18 cm⁻¹, 2.4 km/s, 47 ps, 3.3%; branch 1 at q = (1/7, 0, 1/9), ×8, 21 cm⁻¹, 2.9 km/s, 14 ps, 3.2%; branch 2 at q = (0, 0, 1/9), ×2, 16 cm⁻¹, 2.4 km/s, 61 ps, 3.2%; branch 2 at q = (1/7, 0, 0), ×4, 15 cm⁻¹, 3.4 km/s, 14 ps, 2.2%; branch 1 at q = (1/7, 1/7, 1/9), ×8, 27 cm⁻¹, 3.2 km/s, 6.6 ps, 1.6%. The modes nearest Γ also stand for the longer waves that the mesh misses, so their shares, and those of the lowest frequencies, depend on the mesh. The four-phonon rates are sampled at random, so the lifetime and share of a mode that is scattered mostly that way can be far off.", "It would be 44% higher without four-phonon scattering, the same with one isotope of each element, and the same by relaxation times, which treat every collision as resisting the flow. Tunnelling between modes gives 30% of it, or 0.39 W/(m K), which is left out of the shares of the heat above. Our own correction for the longest sound waves, which phono3py's mesh samples poorly, gives 10% of the conductivity. In grains of 100 nm, whose walls scatter every phonon, it is 1.10 W/(m K), or 85% as much. That includes 0.39 W/(m K) of tunnelling, which was calculated again with the walls' scattering added to the modes' widths. Of the heat in those grains, tunnelling aside, half is carried below 83 cm⁻¹ and nine tenths below 184, and the lowest three branches carry 47%. Tunnelling isn't calculated again for the mean values without four-phonon scattering and with one isotope of each element, but is held at 0.39 W/(m K).", "By the fitted force constants, the lowest optical mode at Γ is 61 cm⁻¹, moving the atoms mostly perpendicular to c, with 67% of its kinetic energy on Ge and 28% on Se (26% on Se2); and the lowest mode of the waves that double the cell, at q = (1/2, 1/2, 0), is 55 cm⁻¹, with 57% of its kinetic energy on Se (56% on Se2), 27% on Ca and 16% on Ge. A mode can be low because its atoms are heavy, so these shares needn't show which atom is held most loosely.", "At 600 K its phonons are strongly damped. Heat then also shifts their frequencies, which is left out, and can change the value by a third or more.", "A separate calculation of its harmonic spectrum, by frozen waves, found no imaginary mode at its own wavevectors."]}, "run_times": {"this_property": ["Drawing of randomly displaced supercells: 2 s on 4 vCPUs (AMD EPYC).", "r²SCAN+rVV10 single point, 146 runs: from 7 s (30 atoms, 2×2×2 k-mesh) to 51 s (50 atoms, 3×3×3 k-mesh) on 16 vCPUs, summing to 34 min.", "r²SCAN DFPT permittivity and Born charges with their ground state (10 atoms, 81 k-points, 192-point k-mesh for the density and further k-points of its own for the field's response): 46 s on 16 vCPUs (AMD EPYC).", "phono3py and FourPhonon, phonon Boltzmann transport with three-phonon scattering and randomly sampled four-phonon processes, after a fit of force constants to given forces (10 atoms, 882 three-phonon q-points): 3.6 min on 16 vCPUs (AMD EPYC).", "Together these used 10 vCPU-hours."]}}